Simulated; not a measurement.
{"formula": "Mn3VSb2(PO4)6", "space_group": "R3", "property": "Mössbauer parameters", "of": {"nucleus": "121Sb"}, "method": {"name": "r²SCAN", "program": "dft", "known_error": "In our tests its isomer shifts missed 16 measured ones by 0.5 mm/s on average, and its quadrupole couplings missed 83 measured ones of various elements, three of them Sb's, by 10% in the median."}, "notes": ["The parameters are for atoms at rest. Velocities are for the γ ray of 37.13 keV. They are calculated without the U, on the structure and in the magnetic order that r²SCAN+U gave. The coupling is eQVzz, for the ground level's tabulated quadrupole moment Q of −543 mb (Stone, IAEA, INDC(NDS)-0833, 2021). A site's number counts its element's sites in the structure's order.", "The hyperfine field rests on the calculated magnetic order, leaves out its orbital and dipolar parts, and isn't given as a value. At Sb in Pd₂MnSb it was 15% too large (Phys. Rev. C 13, OSTI 7362589).", "The isomer shift is against InSb, from the density at the nucleus by a straight line that is fitted to the measured shifts of 16 sites. In our tests that line put InSb itself at +0.47 mm/s, and not at zero. How well it ranks similar crystals hasn't been tested.", "Spin–orbit coupling is left out, which can move the gradients at and beside Sb. In our tests it moved some heavy elements' by next to nothing, and Bi's in Bi₂Se₃ by over half.", "The gradients are those of the magnetic state, whose order, uneven filling of the orbitals or slight distortion can give a site a gradient or an asymmetry that the structure's symmetry forbids.", "The remaining notes are on the crystal's structure and ground state.", "In our tests on oxides, the gap in r²SCAN with a U missed measured ones by 0.5 eV on average, and was about as often too wide as too narrow.", "r²SCAN+U can choose the wrong magnetic order, or give one to a crystal that really has none."], "caution": "The crystal's structure or ground state is in some doubt; see the notes after the results.", "structure": {"cell": {"a": 8.428, "c": 22.809}, "sites": [["Mn", "3a", 0, 0, 0], ["Mn", "3a", 0, 0, 0.1719], ["Mn", "3a", 0, 0, 0.4863], ["V", "3a", 0, 0, 0.6947], ["Sb", "3a", 0, 0, 0.3148], ["Sb", "3a", 0, 0, 0.8594], ["P", "9b", 0.0056, 0.7218, 0.5886], ["P", "9b", 0.0234, 0.3589, 0.7551], ["O", "9b", 0.0302, 0.8253, 0.5323], ["O", "9b", -0.0448, 0.1537, 0.7422], ["O", "9b", 0.0286, 0.8249, 0.6445], ["O", "9b", 0.0395, 0.2357, 0.0328], ["O", "9b", 0.0593, 0.8534, 0.2558], ["O", "9b", 0.1548, 0.4127, 0.8067], ["O", "9b", 0.19, 0.4779, 0.102], ["O", "9b", 0.1521, 0.6588, 0.5871]], "relaxed_in": "r²SCAN+U (U = 1.7 eV on Mn and 1 eV on V)", "starting_structure": "a calculated one from the Materials Project"}, "values": {"sites": {"Sb1": {"isomer_shift_mm_per_s": -6.92, "quadrupole_coupling_mm_per_s": 12.02, "Vzz_1e21_V_per_m2": -27.4, "asymmetry": 0, "Vzz_axis": "along c", "contact_hyperfine_field_T": null}, "Sb2": {"isomer_shift_mm_per_s": -7.12, "quadrupole_coupling_mm_per_s": 13.53, "Vzz_1e21_V_per_m2": -30.8, "asymmetry": 0, "Vzz_axis": "along c", "contact_hyperfine_field_T": null}}, "mean_isomer_shift_mm_per_s": -7.02}, "ground_state": {"method": "r²SCAN+U", "program": "dft", "energy_above_hull_meV_per_atom": 91, "magnetic_order": "ferrimagnetic", "kind_of_order_is_decided_in_this_method": false}, "notes_on_the_results": {"notes": ["At Sb1 the calculation gives a contact hyperfine field of +7.5 T, counted as positive along the crystal's net spin moment.", "At Sb2 the calculation gives a contact hyperfine field of −3.8 T, counted as positive along the crystal's net spin moment.", "By Löwdin's projections, Sb1's valence shell holds 1.82 s and 1.56 p electrons, of which the p orbital along the axis of Vzz holds 0.68 electrons, and the two across it 0.44 each on average; Sb2's valence shell holds 1.82 s and 1.56 p electrons, of which the p orbital along the axis of Vzz holds 0.68 electrons, and the two across it 0.44 each on average. These counts move charge from anions to cations, so they compare only between sites with like neighbours, and to about 0.03 electron. In our tests such counts followed large changes of a gradient, but not always those of about 10%. In a few test crystals an s electron was worth about −19 mm/s of shift, and a p electron +1.", "The remaining notes are on the crystal's structure and ground state.", "The crystal's relaxation moved far from the starting structure.", "The magnetic order is undecided, since the lowest states are too close to rank with confidence.", "The gap depends on the order: in r²SCAN+U and on the same k-points, another state, with a net moment of 14.0 μB per formula unit, has a gap that is 0.16 eV narrower.", "The electrons with a U may settle in several states, and this is the lowest that a search found in this cell."]}, "run_times": {"this_property": ["r²SCAN single point, 3 runs (36 atoms, spin-polarised): from 38 s (25 k-points) to 1.7 min (98 k-points) on 16 vCPUs (AMD EPYC), summing to 3.8 min.", "r²SCAN single point with electric field gradients (36 atoms, 98 k-points, spin-polarised): 71 s on 16 vCPUs (AMD EPYC).", "Together these used 79 vCPU-minutes."]}}